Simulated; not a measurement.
{"formula": "BaPdAg2", "space_group": "Cmcm", "property": "Bader charges", "method": {"name": "r²SCAN, with Bader's analysis of the density", "program": "our DFT code", "known_error": "In our tests on over 100 crystals, our DFT code's and VASP's mean charges of an element differed by 0.01 e in the median, and by about 0.3 e at most, in perchlorates, where our DFT code's match a calculation with all the electrons."}, "notes": ["A Bader charge is not an oxidation state: in a salt it's usually smaller, and in an alloy it also counts how the atoms share the space.", "Our own script averages the atoms' charges, and gives any maximum of the density on a bond between two like atoms of a non-metal or metalloid to those atoms.", "Electrons between the atoms, as in an electride, count as an atom's unless the density has a maximum there."], "structure": {"cell": {"a": 4.534, "b": 11.057, "c": 7.935}, "sites": [["Ba", "4c", 0, 0.0568, 0.25], ["Pd", "4c", 0, 0.7788, 0.25], ["Ag", "8f", 0, 0.3287, 0.0629]], "relaxed_in": "r²SCAN", "starting_structure": "a calculated one from the Alexandria database"}, "values": {"mean_charges_e": {"Ba": 1.26, "Pd": -0.58, "Ag": -0.34}, "mean_basin_volumes_Å3": {"Ba": 27.8, "Pd": 21.9, "Ag": 24.9}}, "ground_state": {"method": "r²SCAN", "program": "our DFT code", "energy_above_hull_meV_per_atom": 57, "magnetic_order": "none"}, "run_times": {"this_property": ["Our DFT code, r²SCAN single point with Bader charges (8 atoms, 480 k-points): 39 s on 4 vCPUs (Intel Xeon)."]}}